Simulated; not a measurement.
{"material": "amorphous Ge₂₆Si₅Se₆₉", "family": "selector and phase-change alloys", "design": {"base": "Se", "second": "Ge", "second_percent": 26, "third": "Si", "third_percent": 5, "fourth": null, "fourth_percent": 0}, "nominal_atomic_percent": {"Ge": 26.0, "Se": 69.0, "Si": 5.0}, "method": "One cell of this glass, which learned potentials quenched from the melt and DFT then relaxed. One cell's values scatter about the glass's. The melts were cooled under a load, which was chosen to bring six trial glasses near their measured densities. So fast a quench leaves more disorder than a real glass has, and the composition may really crystallise or unmix. VASP then calculated the cells in r²SCAN+rVV10 at one k-point, without spin. A cell counts as relaxed if no force is over 0.15 eV/Å. A learned potential proposes how the ions follow a strain or a field, and directions in which it slides are pinned. That can leave one cell's modulus a fifth too high. The moduli are Voigt's averages, an upper bound. Neighbours are counted within 0.4 Å of the sum of their covalent radii but not across four-membered rings, and their means are over the atoms. The mean bond length averages each kind of bond's median. The formation energy is from the elements' crystals and molecules, whose runs had their own cutoff and k-meshes, with no correction. The electrons' responses are plain r²SCAN's. The spectrum is of independent electrons on a finer mesh, with the empty bands raised by HSE06's shift. Tauc's line is fitted where α is 100,000 to 400,000 per cm. The index is at 1550 nm, from that spectrum alone. The index leaves out the defects' absorption, below the Tauc gap or under 0.25 eV in r²SCAN. A nearly gapless cell's index can be a fifth from the others'.", "check_against_measurements": {"summary": "Against measurements on chalcogenide films and glasses, this method's mean error, and its root-mean-square error in a change, were: density 3% low and 4% (32 cases, and 1 with no value); Young's modulus 14% low and 20% (32 cases); index 7% high and 11% (18 cases); dielectric constant κ 4% high and 24% (8 cases, and 2 with no value); Tauc gap 22% low and 29% (27 cases). Over amorphous materials of all sorts, they were 1% high and 2% for 50 bond lengths, and 1% high and 13% for 53 coordination numbers. Between like materials the Tauc gap did no better than predicting no change. There were too few cases to judge dielectric constant κ. No formation energy or thermal conductivity was compared.", "properties": {"density": {"bar": "met", "least_change_taken_as_resolved": "10%"}, "Young's modulus": {"bar": "missed, with an error in a change of 20%, against a bar of 13% and 44% for predicting no change", "least_change_taken_as_resolved": "22%"}, "refractive index": {"bar": "missed, with an error in a change of 11%, against a bar of 3.5% and 22% for predicting no change", "least_change_taken_as_resolved": "13%"}, "mean bond length": {"bar": "missed, with an error in a change of 2.7% among films, against a bar of 2% and 22% for predicting no change", "least_change_taken_as_resolved": "4%"}, "mean coordination number": {"bar": "missed, with an error in a change of 13% (15% among films), against a bar of 10% and 69% for predicting no change", "least_change_taken_as_resolved": "17%"}}, "failed": {"Tauc gap, between like materials": "an error in a change of 29%, against a bar of 9% and 24% for predicting no change"}}, "atoms_in_the_cell": {"Ge": 26, "Se": 69, "Si": 5}, "density_g_per_cm3": 3.938, "youngs_modulus_gpa": 12.578, "mean_coordination": 2.62, "mean_bond_length_angstrom": 2.363, "formation_energy_ev_per_atom": -0.214, "static_dielectric_constant": 7.24, "refractive_index": 2.352, "tauc_gap_ev": 1.509, "bulk_modulus_gpa": 9.045, "shear_modulus_gpa": 4.959, "electronic_dielectric_constant": 5.401, "hse06_gap_between_levels_at_gamma_ev": 1.434, "failures": [], "structure_from_the_learned_potential": {"cubic_cell_side_angstrom": 14.635, "positions_angstrom": {"Ge": [[4.226, 5.478, 13.905], [10.007, 13.891, 4.163], [2.139, 1.844, 4.608], [1.773, 11.836, 12.783], [8.72, 8.15, 8.922], [13.376, 12.335, 12.848], [13.254, 10.665, 7.894], [1.446, 4.931, 5.206], [3.43, 9.67, 5.224], [8.104, 6.56, 6.326], [7.523, 1.05, 9.659], [6.923, 1.271, 4.351], [13.036, 8.549, 10.069], [8.053, 5.376, 14.211], [5.374, 10.148, 7.888], [11.835, 1.166, 2.598], [3.636, 9.017, 13.897], [0.013, 5.756, 8.294], [9.155, 10.603, 14.586], [0.501, 10.397, 4.61], [11.887, 10.362, 13.028], [2.589, 5.03, 10.801], [8.939, 3.621, 11.196], [1.164, 3.429, 13.734], [5.161, 13.17, 9.899], [12.577, 4.182, 0.837]], "Se": [[8.189, 14.299, 5.575], [0.133, 3.039, 4.664], [11.875, 14.151, 12.983], [1.873, 6.787, 9.372], [2.523, 1.047, 6.875], [9.649, 10.502, 12.243], [14.547, 6.511, 6.024], [5.501, 0.245, 2.742], [3.34, 2.938, 9.923], [5.735, 9.235, 12.837], [7.531, 0.009, 11.802], [0.324, 12.712, 11.113], [6.045, 5.8, 0.754], [11.433, 10.167, 9.291], [11.38, 10.497, 0.745], [4.133, 8.305, 7.009], [3.743, 11.521, 9.005], [7.21, 12.468, 10.892], [7.075, 3.368, 9.788], [0.281, 4.259, 1.14], [11.948, 0.433, 4.867], [7.449, 12.294, 0.112], [10.277, 11.543, 4.533], [13.047, 9.485, 5.692], [11.595, 3.478, 2.875], [6.213, 11.464, 6.042], [9.502, 5.887, 1.44], [2.729, 7.047, 0.245], [9.201, 8.588, 6.487], [0.649, 5.054, 12.123], [3.496, 3.229, 14.102], [8.082, 2.818, 3.005], [0.347, 9.52, 9.0], [6.976, 6.453, 8.366], [12.987, 8.325, 12.419], [3.168, 4.655, 6.79], [11.904, 2.832, 13.649], [4.004, 13.586, 4.015], [2.008, 9.552, 12.287], [11.584, 6.321, 0.481], [13.794, 0.524, 1.483], [0.651, 1.228, 12.937], [13.869, 11.846, 3.24], [0.292, 12.071, 14.634], [4.15, 10.557, 1.044], [9.503, 4.663, 5.953], [3.699, 3.178, 3.299], [5.842, 0.132, 8.263], [1.871, 8.746, 3.642], [8.178, 3.151, 13.431], [9.946, 14.506, 1.886], [6.658, 6.157, 4.462], [4.597, 6.026, 11.636], [13.145, 12.822, 6.893], [10.669, 2.096, 10.519], [7.853, 9.0, 1.128], [3.749, 14.439, 11.338], [14.584, 3.403, 8.452], [2.022, 11.46, 6.056], [1.952, 14.481, 3.355], [12.534, 6.423, 9.155], [2.779, 5.373, 3.304], [8.242, 6.878, 12.373], [6.926, 9.792, 9.567], [6.188, 2.741, 6.031], [9.695, 1.031, 8.661], [5.463, 10.265, 4.165], [3.796, 13.025, 13.202], [9.997, 5.724, 11.332]], "Si": [[7.609, 4.119, 4.828], [12.457, 11.669, 5.017], [13.259, 1.042, 13.953], [6.256, 10.327, 0.155], [2.165, 3.013, 7.971]]}}, "structure_relaxed_by_dft": {"cubic_cell_side_angstrom": 14.664, "positions_angstrom": {"Ge": [[4.253, 5.488, 13.948], [9.975, 13.897, 4.137], [2.095, 1.935, 4.644], [1.831, 11.821, 12.822], [8.731, 8.153, 8.977], [13.465, 12.338, 12.831], [13.231, 10.679, 7.875], [1.51, 5.052, 5.26], [3.437, 9.7, 5.21], [8.121, 6.564, 6.348], [7.524, 1.03, 9.671], [6.901, 1.258, 4.359], [13.016, 8.565, 10.069], [8.088, 5.348, 14.24], [5.364, 10.151, 7.916], [11.839, 1.131, 2.552], [3.668, 9.015, 13.953], [0.081, 5.843, 8.329], [9.191, 10.653, 14.608], [0.494, 10.426, 4.591], [11.932, 10.402, 13.014], [2.616, 5.067, 10.845], [8.929, 3.587, 11.212], [1.178, 3.447, 13.767], [5.178, 13.161, 9.899], [12.588, 4.146, 0.826]], "Se": [[8.18, 14.31, 5.572], [0.121, 3.19, 4.744], [11.949, 14.147, 12.919], [1.934, 6.848, 9.429], [2.514, 1.096, 6.891], [9.688, 10.565, 12.259], [0.07, 6.709, 6.094], [5.462, 0.205, 2.786], [3.346, 2.956, 9.967], [5.768, 9.26, 12.906], [7.547, 14.645, 11.792], [0.431, 12.749, 11.138], [6.075, 5.82, 0.755], [11.396, 10.154, 9.256], [11.441, 10.54, 0.706], [4.187, 8.307, 6.971], [3.722, 11.526, 9.018], [7.236, 12.447, 10.844], [7.065, 3.358, 9.813], [0.265, 4.212, 1.153], [11.952, 0.393, 4.819], [7.464, 12.333, 0.085], [10.26, 11.549, 4.501], [13.034, 9.523, 5.662], [11.586, 3.436, 2.852], [6.187, 11.516, 6.097], [9.51, 5.881, 1.461], [2.76, 7.045, 0.277], [9.258, 8.578, 6.533], [0.684, 5.116, 12.186], [3.51, 3.239, 14.147], [8.081, 2.795, 3.008], [0.298, 9.556, 9.014], [6.998, 6.443, 8.397], [12.936, 8.311, 12.411], [3.232, 4.692, 6.832], [11.896, 2.805, 13.665], [3.919, 13.647, 4.111], [2.049, 9.526, 12.318], [11.605, 6.303, 0.528], [13.798, 0.478, 1.433], [0.664, 1.257, 12.943], [13.877, 11.881, 3.224], [0.296, 12.012, 14.654], [4.166, 10.549, 1.101], [9.509, 4.644, 5.977], [3.663, 3.229, 3.329], [5.802, 0.151, 8.282], [1.875, 8.8, 3.592], [8.164, 3.121, 13.459], [9.921, 14.523, 1.856], [6.69, 6.153, 4.452], [4.641, 6.035, 11.681], [13.127, 12.834, 6.88], [10.659, 2.051, 10.549], [7.908, 9.071, 1.181], [3.762, 14.419, 11.356], [14.644, 3.491, 8.465], [1.991, 11.448, 6.088], [1.91, 14.588, 3.391], [12.595, 6.417, 9.171], [2.811, 5.471, 3.34], [8.306, 6.869, 12.421], [6.876, 9.748, 9.635], [6.208, 2.73, 6.047], [9.689, 1.033, 8.651], [5.484, 10.345, 4.183], [3.844, 13.03, 13.229], [10.031, 5.674, 11.354]], "Si": [[7.623, 4.107, 4.833], [12.446, 11.699, 4.983], [13.286, 1.028, 13.931], [6.281, 10.362, 0.197], [2.196, 3.062, 8.002]]}}, "run_times": ["melt and quench on a learned NEP in LAMMPS, and an anneal on PET-MAD-S 1.6, 6 runs (100 atoms): 707 to 730 s each on 4 vCPUs (Intel Xeon).", "r²SCAN+rVV10 relaxation in VASP, 6 runs (100 atoms): 490 to 1,233 s each on 16 vCPUs (AMD EPYC, Intel Xeon).", "r²SCAN response to a field in VASP, 4 runs (100 atoms): 1,312 to 2,384 s each on 16 vCPUs (AMD EPYC, Intel Xeon).", "r²SCAN+rVV10 force constants in VASP, 4 runs (100 atoms): 502 to 695 s each on 16 vCPUs (AMD EPYC, Intel Xeon).", "r²SCAN+rVV10 elastic constants in VASP, 6 runs (100 atoms): 730 to 1,146 s each on 16 vCPUs (AMD EPYC, Intel Xeon).", "HSE06 levels in VASP, 4 runs (100 atoms): 155 to 227 s each on 16 vCPUs (AMD EPYC, Intel Xeon).", "r²SCAN optical spectrum in VASP, 4 runs (100 atoms): 433 to 689 s each on 16 vCPUs (AMD EPYC, Intel Xeon)."]}